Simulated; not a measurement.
{"formula": "Pd8Te", "space_group": "I4/mmm", "property": "dilute substitutional solute", "of": {"solute": "Sn"}, "method": {"name": "r²SCAN supercell, relaxed in a fixed cell and corrected for its strain", "program": "dft", "known_error": "In pure non-magnetic metals, plain r²SCAN missed 22 measured heats of solution by 0.13 eV on average and up to 0.5, 32 changes of volume by 0.6 Å³ and up to 3.8, with transition metals' the worst, and 18 bindings with a vacancy by 0.07 eV and up to 0.2, and all three heats at saturation were 0.3 to 0.7 eV too high; no compound was checked."}, "notes": ["One atom of Sn took the place of one of Te or Pd in a supercell of 54 atoms that repeats every 9.3 Å, and the atoms were relaxed in the fixed cell. Each of three unlike sites was calculated.", "An element's sites are numbered in the order in which the structure lists them.", "The values leave out spin–orbit coupling."], "structure": {"cell": {"a": 8.32, "c": 4.049}, "sites": [["Pd", "8h", 0.3314, 0.3314, 0], ["Pd", "8i", 0.3343, 0, 0], ["Te", "2a", 0, 0, 0]], "relaxed_in": "r²SCAN", "starting_structure": "a calculated one from the Alexandria database"}, "values": {"replaces": "Te", "heat_of_solution_from_its_element_eV": -2.29, "chemical_potential_of_the_replaced_atom_for_that_heat_from_its_element_eV": -1.25, "heat_of_solution_at_saturation_eV": -0.1, "change_of_volume_Å3_per_solute_atom": -2.0}, "ground_state": {"method": "r²SCAN", "program": "dft", "energy_above_hull_meV_per_atom": 12, "magnetic_order": "none"}, "notes_on_the_results": {"notes": ["Its heat of solution on Te is −2.29 eV, counted from grey Sn (space group Fd-3m), so dissolving it gives off heat. That is for the growth of the host that favours the solute most, with a chemical potential, counted from the element at 0 K, of −1.25 eV for Te, in equilibrium with elemental Pd and solid Pd₅Te (structure by analogy). The heat would be −1.70 eV on Pd2 and −1.34 eV on Pd1, in the growth that favours each. At saturation the heat on Te is −0.10 eV, with chemical potentials, counted from the elements at 0 K, of −2.18 eV for Sn and −1.25 eV for Te, in equilibrium with elemental Pd, solid Pd₅Te (structure by analogy) and solid Pd₁₃Sn₂ from OQMD. That heat depends on how stable solid Pd₅Te and solid Pd₁₃Sn₂ really are, for which only a predicted structure was used. With little or no cost even then, it may dissolve far beyond the dilute limit, or form a compound that isn't listed. r²SCAN puts grey tin about 0.1 eV too low beside the metal, which raises a heat that is counted from it.", "With the Sn on Te, relaxing moves the nearest atoms: 12 Pd by 0.01 Å inwards on average. The Sn stays on the site, and as nearest neighbours has 12 Pd at 2.80 Å. By the cell's stress and the host's bulk modulus, each atom of Sn would shrink the crystal by 2.0 Å³, or 13% of a mean atom's volume. This state has no moments, and no run started with one on the solute.", "On Pd2 the Sn would change the volume by +6.8 Å³, and has 11 Pd at 2.69 to 2.87 Å and 1 Te at 3.29 Å. On Pd1 it would change the volume by +7.9 Å³, and has 10 Pd at 2.66 to 2.83 Å and 2 Te at 3.29 Å.", "No site between the atoms was calculated. Each cell was relaxed again after the Sn had been pushed 0.3 Å off its place, so that no symmetry could hold it. That gained no more than 0.02 eV. A lower form may still have been missed. Zero-point motion and the entropy of vibrations are left out."]}, "run_times": {"this_property": ["Choice of a supercell: 2 s on 16 vCPUs (AMD EPYC).", "r²SCAN single point (9 atoms, 1,050 k-points): 77 s on 4 vCPUs (AMD EPYC 9R45).", "r²SCAN single point, 8 runs: from 61 s (9 atoms, 1,050 k-points) to 7.2 min (54 atoms, 175 k-points) on 16 vCPUs (Intel Xeon), summing to 26 min.", "r²SCAN relaxation in a fixed cell, 9 runs (54 atoms, 24 k-points): from 46 s (4 steps) to 2.5 min (5 steps) on 16 vCPUs (Intel Xeon), summing to 17 min.", "Together these used 12 vCPU-hours.", "Its runs, timed or not, include those on the perfect crystal, but not any shared ones behind its elements' energies and its competing phases."]}}